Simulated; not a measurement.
{"formula": "CaS2", "space_group": "I4/mcm", "property": "spin–orbit splittings at the band edges", "method": {"name": "r²SCAN with spin–orbit coupling", "program": "dft", "known_error": "In our tests on 11 semiconductors with no atom heavier than tellurium, r²SCAN's split-off energies were typically 5% under the measured ones (in Carrier and Wei, arXiv:cond-mat/0403409), while its gaps are usually too narrow, and its spin splittings have had only one test against measurement (Sakano et al., arXiv:1205.3005)."}, "notes": ["The bands, and so the gap, were made self-consistent with spin–orbit coupling, with no atom moved.", "The crystal has an inversion, which with time reversal keeps every level twofold, so no band's spins are split.", "Coordinates of k are in the reciprocal axes of the conventional cell.", "The remaining notes are on the crystal's structure and ground state.", "The gap in r²SCAN is typically 20 to 30% too narrow, by our tests."], "caution": "The crystal's structure or ground state is in some doubt; see the notes after the results.", "values": {"r²SCAN_gap_without_the_coupling_eV": 1.46, "r²SCAN_gap_with_the_coupling_eV": 1.46, "valence_top_at": "zone-boundary point k = (0, 0, 1)", "conduction_bottom_at": "near k = (0.27, 0.27, 0)", "valence_spin_splitting_meV": 0, "valence_spin_splitting_coefficient_α_eV_Å": 0, "conduction_spin_splitting_meV": 0, "conduction_spin_splitting_coefficient_α_eV_Å": 0}, "structure": {"cell": {"a": 5.913, "c": 7.194}, "sites": [["Ca", "4a", 0, 0, 0.25], ["S", "8h", 0.1258, 0.6258, 0]], "relaxed_in": "r²SCAN", "starting_structure": "a calculated one from the Alexandria database"}, "ground_state": {"method": "r²SCAN", "program": "dft", "energy_above_hull_meV_per_atom": 66, "magnetic_order": "none"}, "notes_on_the_results": {"notes": ["Without the coupling, neither edge is a threefold level that lies clear of the other bands, so no split-off energy is given.", "The remaining notes are on the crystal's structure and ground state.", "Learned potentials relaxed some other structures of this formula and put them higher, and DFT didn't calculate them, so one may still be lower."]}, "run_times": {"this_property": ["r²SCAN+SOC single point with band energies (6 atoms, 4×4×4 k-mesh, with a search for the band edges over many further k-points): 7 s on 16 vCPUs (AMD EPYC)."]}}